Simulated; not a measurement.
{"formula": "Ta", "space_group": "Im-3m", "property": "relaxed structure and ground state", "method": {"name": "vdW-DF-cx", "program": "VASP 6.6.1", "in_general": "The crystal is relaxed with density functional theory in VASP, a plane-wave PAW code, using vdW-DF-cx, a nonlocal van der Waals functional, with spin. DFT starts from a learned potential's guess (PET-MAD or PET-OMat) where that lies near the starting structure, and from the starting structure too where the guess goes far. A few collinear magnetic orders are tried wherever a moment survives, and the relaxation keeps the starting symmetry unless such an order lowers it. All this is at 0 K, for perfectly ordered crystals, without zero-point energy, spin–orbit coupling or a Hubbard U. VASP gives the energies, forces and stresses, and our own optimiser moves the atoms and the cell, with the stress corrected for the finite cutoff."}, "values": {"volume_Å3_per_atom": 17.69, "density_g_per_cm3": 16.98, "formation_energy_eV_per_atom": 0.0, "band_gap_eV": 0.0, "magnetic_order": "none"}, "structure": {"cell": {"a": 3.283}, "sites": [["Ta", "2a", 0, 0, 0]], "relaxed_in": "vdW-DF-cx", "starting_structure": "a measured one from the Crystallography Open Database", "before_relaxation": {"space_group": "Im-3m", "cell": {"a": 3.303}, "sites": [["Ta", "2a", 0, 0, 0]]}}, "measured": ["Measured at an unlisted temperature: a = 3.303 Å (Mueller, Scripta Metallurgica, 1977; COD 1541266). The relaxed volume is 1.8% smaller."], "notes_on_the_results": {"notes": ["Relaxed Ta: space group Im-3m, 1 atom in the primitive cell, 17.69 Å³ per atom, 16.98 g/cm³", "Neighbours: Ta has 14 Ta (8 at 2.84 and 6 at 3.28 Å).", "Formation energy: 0.000 eV per atom, from bcc Ta (space group Im-3m).", "Magnetism: no moments. No lower state came from starting with parallel or opposed spins.", "Band gap (vdW-DF-cx): none, so it is a metal. The density of states at the Fermi level, averaged over about 0.1 eV, is 1.29 per eV per atom."]}, "run_times": {"this_calculation": ["VASP, vdW-DF-cx single point, 6 runs (light settings): from 7 s (1 atom, 2,048 k-points) to 29 s (2 atoms, 1,024 k-points, spin-polarised) on 16 vCPUs, summing to 90 s.", "The learned potential PET-OMat, finite-difference Hessian to precondition DFT's relaxation, 2 runs (1 atom): 12 to 13 s each on 4 vCPUs (AMD EPYC).", "VASP, vdW-DF-cx relaxation, 2 runs (1 atom, 3 steps): 29 s (14×14×14 k-mesh) and 38 s (19×19×19 k-mesh) on 16 vCPUs.", "VASP, vdW-DF-cx single point with band energies (1 atom, 14×14×14 k-mesh, bands at 232 k-points): 21 s on 16 vCPUs (Intel Xeon).", "Together these used 49 vCPU-minutes."]}}